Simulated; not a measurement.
{"formula": "Ca2CoZrO6", "space_group": "P2_1/c", "property": "lattice thermal conductivity", "of": {"temperature_K": 300}, "method": {"name": "the phonons' Boltzmann equation with three-phonon, four-phonon and isotope scattering but none by spins, and wave-like tunnelling between branches, on forces from r²SCAN+U", "program": "The DFT code, phono3py 4.13 and FourPhonon 1.3, with our own scripts for the force constants", "known_error": "Our test against measurement left out runs that failed such a check."}, "notes": ["The crystal is taken as perfectly ordered, and any mixing of its elements on one kind of site, as in a solid solution, would usually lower the conductivity, and greatly if their masses differ widely.", "An element's sites are numbered in the order in which the structure lists them.", "Wavevectors q are in the reciprocal axes of the conventional cell.", "The remaining notes are on the crystal's structure and ground state.", "In our tests on oxides, the gap in r²SCAN with a U missed measured ones by 0.5 eV on average, and was about as often too wide as too narrow.", "r²SCAN+U can choose the wrong magnetic order, or give one to a crystal that really has none."], "caution": "Some of these results are doubtful; see the notes after them.", "values": {"conductivity_W_per_m_K": null}, "structure": {"cell": {"a": 5.41, "b": 5.489, "c": 9.36, "beta": 124.81}, "sites": [["Ca", "4e", 0.2377, 0.0439, 0.7483], ["Co", "2a", 0, 0, 0], ["Zr", "2d", 0.5, 0, 0.5], ["O", "4e", 0.1525, 0.2208, 0.4578], ["O", "4e", 0.2355, 0.6984, 0.4574], ["O", "4e", 0.3186, 0.0214, 0.2374]], "relaxed_in": "r²SCAN+U (U = 2.3 eV on Co)", "starting_structure": "a guess, made by putting other elements into a known structure and scaling its cell"}, "ground_state": {"method": "r²SCAN+U", "program": "dft", "energy_above_hull_meV_per_atom": 65, "magnetic_order": "antiferromagnetic"}, "notes_on_the_results": {"notes": ["Those differ slightly, which adds to the error of any difference between the runs, and can by itself fail a check.", "The conductivity isn't settled, since the fitted force constants miss the cubic forces by 36.5%, where the limit is 25%. That is a failure of the fit, which in a magnet or a metal can come of the electrons changing their state as the atoms move.", "The solution itself came to 5.85 W/(m K), as a mean over directions. That and the figures below may be far off, and count as no values. The force constants were fitted to the forces in 70 randomly displaced supercells, with Born charges found by perturbation theory with PBEsol+U, on the crystal as relaxed in that, with a U of 3.32 eV on Co.", "By direction, the solution came to 5.75 W/(m K) along a, 5.55 along b and 5.80 along c, and its principal values are 5.55, 5.60 and 6.41. The lowest lies along b.", "The forces are those of the antiferromagnetic state that was calculated, at 0 K. Its spins or orbitals then have less symmetry than the crystal, so the fit averages the force constants over their domains, and misses the harmonic forces by 0.9%. Heat that the spins carry is left out, and so is their scattering of phonons. That scattering would lower the lattice's part, above all where the spins are disordered. In our test at 300 K, MnF₂, MnO and MnTe, and NiO and Fe₂O₃ with a U, came out at 0.7 to 1.4 times their measured conductivities, but Cr₂O₃ at 3.4 times.", "The heat capacity is 2.85 MJ/(m³ K). In displacements as large as classical thermal motion's, the cubic forces are 15% of the harmonic ones. The strongest bonds set that figure, which says little of a loosely held atom. Over all the modes, most of which carry little heat, the phonons' widths are on average 1.9% of their frequencies. Four-phonon collisions make 7% of the scattering of those that carry the heat.", "Half of the heat is carried by phonons below 82 cm⁻¹, and nine tenths below 249, in a spectrum that reaches 766. Half is carried by free paths of over 29 nm, in modes that hold 0.64% of the heat capacity. Half is carried by phonons that are faster than 3.7 km/s, and half by those that live longer than 7.3 ps. These medians follow whichever modes still carry the heat, so more scattering can raise them.", "By frequency, in steps of 50 cm⁻¹ from zero, the shares of the heat are 20, 44, 14, 6, 6, 2, 2 and 1%, with 4% above 400. By branch, counted from the lowest at each wavevector, the first 6 carry 23, 21, 26, 3, 3 and 2%, and the other 54 together 22%.", "These are the 8 modes with the largest shares of the heat on this mesh of 405 wavevectors, each with its number of equivalent wavevectors, its frequency, speed and lifetime, and their joint share: branch 3 at q = (1/9, 0, 0), ×2, 62 cm⁻¹, 7.2 km/s, 20 ps, 3.5%; branch 3 at q = (0, 1/9, 1/5), ×4, 87 cm⁻¹, 7.5 km/s, 11 ps, 3.3%; branch 3 at q = (1/9, 1/9, −1/5), ×4, 80 cm⁻¹, 7.3 km/s, 11 ps, 3.0%; branch 3 at q = (0, 1/9, 0), ×2, 52 cm⁻¹, 7.5 km/s, 19 ps, 3.0%; branch 3 at q = (1/9, 0, −1/5), ×2, 61 cm⁻¹, 7.5 km/s, 15 ps, 2.7%; branch 3 at q = (0, 0, 1/5), ×2, 70 cm⁻¹, 7.8 km/s, 13 ps, 2.7%; branch 3 at q = (1/9, 1/9, 0), ×4, 83 cm⁻¹, 7.3 km/s, 8.7 ps, 2.4%; branch 1 at q = (1/9, 1/9, 0), ×4, 41 cm⁻¹, 3.7 km/s, 26 ps, 1.9%. The modes nearest Γ also stand for the longer waves that the mesh misses, so their shares, and those of the lowest frequencies, depend on the mesh.", "It would be 7% higher without four-phonon scattering, 1% higher with one isotope of each element, and the same by relaxation times, which treat every collision as resisting the flow. Tunnelling between modes gives 10% of it, or 0.61 W/(m K), which is left out of the shares of the heat above. Our own correction for the longest sound waves, which phono3py's mesh samples poorly, gives 15% of the conductivity. In grains of 100 nm, whose walls scatter every phonon, it is 4.29 W/(m K), or 73% as much. That includes 0.62 W/(m K) of tunnelling, which was calculated again with the walls' scattering added to the modes' widths. Of the heat in those grains, tunnelling aside, half is carried below 99 cm⁻¹ and nine tenths below 307, and the lowest three branches carry 58%. With tunnelling, the conductivity within such a grain is 4.29 W/(m K) along a, 4.03 along b and 4.29 along c. Tunnelling isn't calculated again for the mean values without four-phonon scattering and with one isotope of each element, but is held at 0.61 W/(m K).", "By the fitted force constants, the lowest optical mode at Γ is 115 cm⁻¹, moving the atoms mostly along a, with 44% of its kinetic energy on Zr, 30% on Ca and 18% on O (10% on O1); and the lowest mode of the waves that double the cell, at q = (0, 0, 1/2), is 79 cm⁻¹, moving the atoms mostly along a, with 35% of its kinetic energy on Zr, 26% on O (10% on O1), 25% on Ca and 14% on Co. A mode can be low because its atoms are heavy, so these shares needn't show which atom is held most loosely.", "A separate calculation of its harmonic spectrum, by frozen waves, found no imaginary mode at its own wavevectors."]}, "run_times": {"this_property": ["Drawing of randomly displaced supercells: 2 s on 4 vCPUs (AMD EPYC).", "r²SCAN+U single point, 70 runs (spin-polarised): from 30 s (60 atoms, 12 k-points) to 17 min (100 atoms, 2×2×2 k-mesh) on 16 vCPUs, summing to 5.4 h.", "r²SCAN+U single point, 3 runs (100 atoms, 6 k-points, spin-polarised): 22 to 40 min each on 32 vCPUs, summing to 86 min.", "r²SCAN+U single point (60 atoms, 9 k-points, spin-polarised): 19 min on 16 vCPUs (Intel Xeon).", "PBEsol+U single point, 4 runs (20 atoms, spin-polarised): from 19 s (24 k-points, light settings) to 38 s (36 k-points) on 4 vCPUs (Intel Xeon), summing to 98 s.", "PBEsol+U single point (20 atoms, 180 k-points, spin-polarised): 14 s on 16 vCPUs (AMD EPYC).", "PBEsol+U search for the lowest filling of the orbitals, 2 runs (20 atoms, 12 k-points, spin-polarised, light settings): 20 s to 2.6 min each on 4 vCPUs (Intel Xeon).", "PBEsol+U relaxation (20 atoms, 36 k-points, spin-polarised, 6 steps): 19 s on 16 vCPUs (Intel Xeon).", "PBEsol+U single point with band energies, 3 runs (20 atoms, 180 k-points, spin-polarised): from 23 s (bands at 59 k-points) to 49 s (bands at 156 k-points) on 16 vCPUs, summing to 99 s.", "PBEsol+U DFPT permittivity and Born charges with their ground state (20 atoms, 96 k-points, further k-points of its own for the field's response, spin-polarised): 11 min on 16 vCPUs (Intel Xeon).", "phono3py and FourPhonon, phonon Boltzmann transport with three-phonon scattering and randomly sampled four-phonon processes, after a fit of force constants to given forces (20 atoms, 405 three-phonon q-points): 6.7 min on 16 vCPUs (AMD EPYC).", "Together these used 142 vCPU-hours."]}}